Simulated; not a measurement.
{"formula": "ScTa4Mn5", "space_group": "P4/mmm", "property": "magnetic ground state among collinear orders", "method": {"name": "r²SCAN", "program": "dft", "known_error": "On metals of V to Ni other than oxides and halides in our tests, it told rightly whether a magnet has a net moment or is an antiferromagnet in 82 of 96, made strong magnets' net moments 14% too large on average, and gave moments to 13 of 22 that have no magnetic order. Its competing phases and elements may have used any of our builds. Put on one zero, their energies agreed within 0.13 meV per atom in nine of ten, but about one magnetic run in fifty ended in another state."}, "notes": ["The moments are spins alone, and a site's is that within a sphere whose radius is about 0.4 of its atom's shortest bond.", "A label such as Ta1 counts that element's sites, in the structure's order.", "The values with spin–orbit coupling rest on a further run, with no atom moved and the spins started along c. All the others leave it out.", "Moments that are too large can reverse the polarisation's sign, as they do in iron.", "In our tests r²SCAN made most magnetic metals' net moments too large, a few by over half. A weak moment can be several times too large, and even a large one may not be real.", "r²SCAN's large moments on Mn made several metals' volumes over 5% too large in our tests."], "caution": "Some of these results are doubtful; see the notes after them.", "structure": {"cell": {"a": 3.056, "c": 16.392}, "sites": [["Sc", "1a", 0, 0, 0], ["Ta", "2g", 0, 0, 0.2221], ["Ta", "2g", 0, 0, 0.4076], ["Mn", "1d", 0.5, 0.5, 0.5], ["Mn", "2h", 0.5, 0.5, 0.1223], ["Mn", "2h", 0.5, 0.5, 0.3139]], "relaxed_in": "r²SCAN", "starting_structure": "a calculated one from the Alexandria database"}, "values": {"magnetic_order": "ferromagnetic", "kind_of_order_is_decided_in_this_method": true, "net_moment_μB_per_formula_unit": 5.01, "magnetisation_T": 0.38, "site_moments_μB": {"Sc": -0.45, "Ta1": -0.32, "Mn2": 3.32, "Mn3": 0.05}, "spin_polarisation_at_fermi_level_percent": -29, "with_spin_orbit": {"sizes_of_spin_moments_μB": {"Sc": 0.44, "Ta": {"from": 0.01, "to": 0.31}, "Mn": {"from": 0.04, "to": 3.33}}, "net_spin_moment_μB_per_formula_unit": 5.13}, "without_it_on_the_same_k_points": {"sizes_of_spin_moments_μB": {"Sc": 0.43, "Ta": {"from": 0.01, "to": 0.32}, "Mn": {"from": 0.03, "to": 3.34}}, "net_spin_moment_μB_per_formula_unit": 5.13}, "list_of_orders": [{"order": "parallel spins", "energy_meV_per_magnetic_atom": 0}, {"order": "spins opposed in none of the Mn2–Mn2 pairs at 3.06 Å, all at 4.01 Å and all at 12.38 Å", "energy_meV_per_magnetic_atom": 135}, {"order": "spins opposed in half of the Mn2–Mn2 pairs at 3.06 Å, none at 4.01 Å and none at 12.38 Å", "energy_meV_per_magnetic_atom": 171}, {"order": "spins opposed in all of the Mn2–Mn2 pairs at 3.06 Å, none at 4.01 Å and none at 12.38 Å", "energy_meV_per_magnetic_atom": 214}]}, "ground_state": {"method": "r²SCAN", "program": "dft", "energy_above_hull_meV_per_atom": 75}, "notes_on_the_results": {"notes": ["By their coarse meshes of k-points, the list's energies can be several meV off.", "The polarisation is averaged over about 0.1 eV, and is negative since it favours the minority spin.", "The opposed moments on Sc and Ta are too small to count in the order's name, and over 0.5 μB they would make it ferrimagnetic.", "This is the lowest state found from 31 collinear starts. The list's distances and energies, per magnetic atom, are from rougher runs with fewer k-points, on one structure close to the final one. With the two compared states relaxed and with the full k-points, the best other state lies 93 meV per magnetic atom higher. The list leaves out further states, from +386 up. The atoms that count as magnetic here are 2/5 of the Mn.", "The best other state has relaxed into a structure that differs from the ground state's by a strain of up to 2.8% and shifts of up to 0.11 Å. A start with parallel spins that is relaxed from there reaches no clearly lower form."]}}